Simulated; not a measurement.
{"series": "Guests put into the same voids of amorphous Ta₄N, in which only the guest changes", "guest": "Ge", "host": "amorphous Ta₄N", "what": "One extra Ge atom, put in turn into each cell's roomiest void and the roomiest that lies 4.5 Å or more from that, and the lowest way that was found out of the place in which it comes to rest. That can be the site of a host atom, which it has pushed away. These are single hops, often uphill or with neighbours moving too, and not a path across the film.", "method": "Plane-wave PAW DFT in our DFT code, in neutral cells at the host's own lattice, with a Gaussian smearing of 0.1 eV and no vibrational terms. r²SCAN relaxed the atoms to about 0.025 eV/Å, and ran climbing-image elastic bands to 0.06, at the one k-point (¼, ¼, ¼) and without the program's default test that a top has only one unstable direction. Its energies are single points with a search for lower electronic states, on a shifted 2×2×2 mesh, with a smooth cutoff centred on 510 eV, and are extrapolated to no smearing. PBEsol and RPBE have the same structures, scaled to the host's volume in that functional, with no relaxation or search of their own, so a very low barrier can come out negative. They start from r²SCAN's state, or for a foreign guest from V to Ni afresh, with a moment on it.", "search": "The learned potential PET-MAD-S 1.6 let the guest fall, up to six times, to any lower state that it found within 2 Å or behind a barrier under 0.3 eV. It then pulled it in up to 16 directions until it rested in a well 2 Å or more away, and relaxed up to six of those paths. r²SCAN ran up to four of the lowest. From r²SCAN's start, another learned potential then made bands to up to 32 points around the guest, and r²SCAN ran up to three of the lowest. Where r²SCAN met a lower start, both searches proposed again from there, for up to six rounds in all. r²SCAN's lowest band from the last start that moves the guest 1.8 Å or more is given, with any that ends in a well preferred.", "definitions": "The solution energy is the cell's with the guest, less the host's and that of an atom of the guest's element. Where the host relaxed to a lower state once the guest was taken out, that state is the reference (host_settled_by_eV). The barrier is the path's top over its start, and the top over the element is the sum of those two. Any settling of the glass along the path counts in its top and end. An element's reference is its crystal, relaxed in each functional: diamond-type Ge. A rate is (kT/h) exp(−barrier/kT), with that prefactor assumed, for a guest that is already at the start. It ignores the hop back, and so is no rate of diffusion. Neighbours lie within 0.45 Å of the sum of the two covalent radii. Charges and volumes are Bader's, and are null where the program warned of unstable basins at or beside the guest, and for Be, whose charges proved erratic. Moments are Hirshfeld's, and in a host that is otherwise no magnet a small one on the cell alone may be an artefact. atoms_near lists those within 3.6 Å of the guest, by their x, y and z from it in Å. band is at the one k-point, and gives each image's distance of the guest from its start in Å, and its energy in eV. Of the other bands, an unfinished one was usually stopped as too high, so its top is no saddle, and one to no well ends under 0.05 eV below its top. band's_warnings are the program's own codes. estimated_change_at_a_relaxed_volume_eV comes from the pressures and the bulk modulus, and isn't included in any value.", "lab_check": "This missed its check. It rests on three loose measurements of Cu's activation energy, with a mark of 25% on average. The last probably includes the energy of solution, and our mean top over the element is 58% under it. We found no value that we could use for amorphous Ta–N, Ta–Si–N, Ti–Si–N, W–N or a carbide. In 32 scored cases in metallic glasses the same barrier was on average 53% off, and too low in all. So these single hops' barriers and rates shouldn't be taken for those of long-range diffusion. No solution energy was checked.", "known_errors": "Sites differ, so in nitrides and carbides a case's mean solution energy has a standard error of about 0.24 eV (34% of its typical size), and its mean barrier one of 0.23 eV (18%). In other hosts those are 0.16 eV (26%) and 0.18 eV (16%). A missed path leaves a barrier too high, and a missed site leaves a solution energy too high and usually its barrier too low. A settling of the glass that no run exposed counts as binding, and leaves a solution energy too low. The later rounds of the search lowered the first round's top by over 0.1 eV in 161 of 791 voids. In 5% of hops the motion across the top is chiefly the host's, so the barrier of the guest's own step may differ. In 15 cases, a search twice as hard from another seed moved 90 solution energies by a mean of 0.24 eV (31% of their mean size): 22 down and 14 up by over 0.1 eV, and at worst by 2.0. It moved 88 barriers by a mean of 0.29 eV (22% of their mean size): 22 down and 24 up by over 0.1 eV, and at worst by 2.5. It moved those 15 cases' mean barriers by a mean of 0.16 eV (12% of their mean size). Going from the one k-point to the mesh moved 1309 barriers of voids and vacancies by a mean of 0.05 eV (5% of their mean size), and a 3×3×3 mesh then moved 16 voids' barriers by a mean of 0.02 eV (1% of their mean size). VASP's r²SCAN, on the same structures, differed from 23 barriers by a mean of 0.005 eV (0.5% of their mean size). The test of a top's order left 13 voids' barriers unchanged, 12 of them in metallic glasses. Three more, in trial cells of nitrides, gave no comparison, as the repeat found a lower start. No larger cell was tried.", "the_host": {"cells": "3 periodic cells with no surface, chosen from four or five for a low energy and no strong Bragg peak, though so small a cell can be partly ordered or demixed. Learned potentials quenched them from the melt (NEP89, under 1 GPa, at about 200 K/ps; PET-MAD-S 1.6 at about 300 K/ps), with springs to keep hot anions from pairing. The learned PET-MAD-S 1.6 annealed each briefly and kept whichever of 650 or more local disturbances, swaps of unlike atoms among them, lowered it, and r²SCAN relaxed it to about zero stress. Such a glass can still settle further, and a deposited film can be more porous, less pure or crystalline.", "atoms_in_a_cell": {"N": 20, "Ta": 80}, "in_r²SCAN_without_spin": {"density_g_cm3": 15.5, "one_cell's_rough_bulk_modulus_GPa": 220, "states_at_the_Fermi_level_per_eV_and_atom": 0.56, "mean_Bader_charges_e": {"N": -1.79, "Ta": 0.45}}}, "over_the_voids": {"solution_energy_eV": {"count": 6, "mean": {"r²SCAN": -1.09, "PBEsol": -1.18, "RPBE": -0.89}, "r²SCAN's_range": [-2.49, 0.44], "r²SCAN's_standard_error": 0.41, "methods'_agreement_beyond_0.05_eV": {"on_each_member's_sign": {"agree": 6, "disagree": 0}, "on_each_pair's_order": {"agree": 15, "disagree": 0}}}, "barrier_eV": {"count": 6, "mean": {"r²SCAN": 2.12, "PBEsol": 2.05, "RPBE": 1.94}, "r²SCAN's_range": [0.67, 3.35], "r²SCAN's_standard_error": 0.35, "methods'_agreement_beyond_0.05_eV": {"on_each_member's_sign": {"agree": 6, "disagree": 0}, "on_each_pair's_order": {"agree": 14, "disagree": 1}}}, "top_over_the_element_eV": {"count": 6, "mean": {"r²SCAN": 1.03, "PBEsol": 0.87, "RPBE": 1.05}, "r²SCAN's_range": [0.61, 1.62], "r²SCAN's_standard_error": 0.16, "methods'_agreement_beyond_0.05_eV": {"on_each_member's_sign": {"agree": 6, "disagree": 0}, "on_each_pair's_order": {"agree": 14, "disagree": 0, "too_close_to_tell": 1}}}}, "voids": [{"cell": 1, "solution_energy_eV": {"r²SCAN": -1.33, "PBEsol": -1.44, "RPBE": -1.18}, "barrier_eV": {"r²SCAN": 1.98, "PBEsol": 2.0, "RPBE": 1.85}, "top_over_the_element_eV": {"r²SCAN": 0.65, "PBEsol": 0.56, "RPBE": 0.67}, "end_over_start_eV": {"r²SCAN": 1.92, "PBEsol": 1.93, "RPBE": 1.8}, "log10_of_the_hop's_rate_per_s": {"100 °C": {"r²SCAN": -13.8, "PBEsol": -14.1, "RPBE": -12.1, "spread": 2.0}, "400 °C": {"r²SCAN": -1.7, "PBEsol": -1.8, "RPBE": -0.7, "spread": 1.1}}, "in_r²SCAN": {"start's_distance_from_the_void_Å": 0.7, "at_the_start": {"neighbours": {"Ta": {"count": 11, "shortest_Å": 2.6, "mean_Å": 2.89}}, "charge_e": -1.2, "volume_Å³": 19.1, "moment_μB": 0.0, "atoms_near": "Ta -1.25 -2.18 0.71; Ta 1.36 2.12 0.76; Ta 2.63 -0.28 -0.47; Ta -1.44 2.33 -0.19; Ta -1.17 0.12 -2.51; Ta 1.21 -1.00 2.46; Ta -2.91 -0.14 -0.36; Ta -1.44 0.44 2.59; Ta 0.61 -1.97 -2.21; Ta 1.54 -2.82 0.18; N -2.77 1.24 1.13; Ta 1.04 2.25 -2.18; N -0.84 -1.64 2.77; N 2.15 -0.35 -2.53; N 0.25 3.45 -0.56"}, "host_atoms_displaced_over_1_Å_at_the_start": {"N": 3}, "rise_in_the_cell's_pressure_on_insertion_GPa": 1.92, "estimated_change_at_a_relaxed_volume_eV": {"solution_energy": -0.08, "barrier": -0.03}, "at_the_top": {"neighbours": {"Ta": {"count": 9, "shortest_Å": 2.45, "mean_Å": 2.72}}, "charge_e": -1.23, "volume_Å³": 17.5, "moment_μB": 0.0, "atoms_near": "Ta 0.68 -2.14 1.00; Ta 0.99 2.02 -1.06; Ta -2.07 -0.31 1.52; Ta 1.37 -0.70 -2.15; Ta -0.37 2.31 1.31; Ta -1.46 -2.07 -1.10; Ta -1.61 1.39 -1.77; Ta 2.64 0.13 0.93; N -2.85 0.18 -0.44; N 1.82 2.13 0.85; N -1.51 -2.46 1.04; Ta 0.06 0.39 3.27"}, "moving_most_across_the_top": "N, 2.9 Å from the guest", "at_the_end": {"neighbours": {"Ta": {"count": 9, "shortest_Å": 2.45, "mean_Å": 2.69}}, "charge_e": -1.19, "volume_Å³": 16.9, "moment_μB": 0.0}, "jump_Å": 2.06, "neighbours_left_behind": 5, "other_atoms_that_moved_over_1_Å": ["Ta 1.2", "N 1.1"], "band": [[0.0, 0.0], [0.2, 0.47], [0.5, 0.62], [1.0, 1.04], [1.6, 1.74], [1.9, 1.94], [2.1, 1.85]], "other_bands'_tops_eV": ["2.29", "2.36", "2.41", "2.53 (unfinished)", "3.00 (unfinished)"], "moved_with_spin": false, "rise_in_the_cell's_pressure_from_start_to_top_GPa": 0.35}}, {"cell": 1, "solution_energy_eV": {"r²SCAN": -1.06, "PBEsol": -1.17, "RPBE": -0.8}, "barrier_eV": {"r²SCAN": 2.37, "PBEsol": 2.24, "RPBE": 2.24}, "top_over_the_element_eV": {"r²SCAN": 1.31, "PBEsol": 1.08, "RPBE": 1.44}, "end_over_start_eV": {"r²SCAN": 1.55, "PBEsol": 1.46, "RPBE": 1.54}, "log10_of_the_hop's_rate_per_s": {"100 °C": {"r²SCAN": -19.1, "PBEsol": -17.4, "RPBE": -17.4, "spread": 1.7}, "400 °C": {"r²SCAN": -4.6, "PBEsol": -3.6, "RPBE": -3.6, "spread": 1.0}}, "in_r²SCAN": {"start's_distance_from_the_void_Å": 0.9, "at_the_start": {"neighbours": {"Ta": {"count": 8, "shortest_Å": 2.56, "mean_Å": 2.64}}, "charge_e": null, "moment_μB": 0.0, "atoms_near": "Ta 2.29 0.53 -1.00; Ta -0.16 2.20 -1.30; Ta -1.57 -1.47 1.40; Ta -1.39 1.85 1.26; Ta 1.13 0.38 2.37; Ta 0.43 -2.49 -0.86; Ta -0.52 -0.58 -2.60; Ta -2.65 0.19 -0.68; N 0.21 -2.73 1.20; N 2.41 -1.77 -1.21; Ta 2.57 -1.97 0.90; N -2.42 2.20 -1.05"}, "host_atoms_displaced_over_1_Å_at_the_start": {}, "rise_in_the_cell's_pressure_on_insertion_GPa": 1.4, "estimated_change_at_a_relaxed_volume_eV": {"solution_energy": -0.04, "barrier": -0.03}, "at_the_top": {"neighbours": {"Ta": {"count": 8, "shortest_Å": 2.44, "mean_Å": 2.77}}, "charge_e": -1.09, "volume_Å³": 19.3, "moment_μB": 0.0, "atoms_near": "Ta 0.47 -0.15 -2.39; Ta -1.06 -1.30 1.79; Ta 1.01 0.67 2.19; Ta 0.86 2.51 -0.44; Ta 2.86 0.46 -0.05; N -1.77 -0.08 -2.36; Ta -1.71 -1.96 -1.49; Ta 1.49 -2.31 1.25; Ta -3.10 0.47 -0.56; N 0.60 1.97 -2.67; Ta -1.52 1.99 -2.53"}, "moving_most_across_the_top": "the guest", "at_the_end": {"neighbours": {"Ta": {"count": 8, "shortest_Å": 2.51, "mean_Å": 2.67}}, "charge_e": -1.26, "volume_Å³": 18.5, "moment_μB": 0.0}, "jump_Å": 3.62, "neighbours_left_behind": 6, "other_atoms_that_moved_over_1_Å": ["Ta 1.5", "Ta 1.5", "Ta 1.4", "Ta 1.4"], "band": [[0.0, 0.0], [0.1, 0.36], [0.3, 0.7], [0.3, 0.39], [1.4, 1.4], [2.5, 2.34], [3.6, 1.5]], "other_bands'_tops_eV": ["2.35", "2.77", "2.77 (unfinished)", "3.45 (unfinished)", "3.54 (unfinished)"], "moved_with_spin": false, "rise_in_the_cell's_pressure_from_start_to_top_GPa": 0.43}}, {"cell": 2, "doubts": ["Some of these results are doubtful; see the notes after them."], "solution_energy_eV": {"r²SCAN": -0.46, "PBEsol": -0.65, "RPBE": -0.37}, "barrier_eV": {"r²SCAN": 2.08, "PBEsol": 2.07, "RPBE": 1.93}, "top_over_the_element_eV": {"r²SCAN": 1.62, "PBEsol": 1.42, "RPBE": 1.56}, "end_over_start_eV": {"r²SCAN": -0.15, "PBEsol": -0.08, "RPBE": -0.12}, "log10_of_the_hop's_rate_per_s": {"100 °C": {"r²SCAN": -15.3, "PBEsol": -15.0, "RPBE": -13.2, "spread": 2.1}, "400 °C": {"r²SCAN": -2.5, "PBEsol": -2.3, "RPBE": -1.3, "spread": 1.2}}, "in_r²SCAN": {"start's_distance_from_the_void_Å": 0.4, "at_the_start": {"neighbours": {"Ta": {"count": 7, "shortest_Å": 2.56, "mean_Å": 2.7}}, "charge_e": -1.04, "volume_Å³": 18.8, "moment_μB": 0.0, "atoms_near": "Ta -1.81 -1.69 -0.66; Ta 1.44 -1.72 -1.45; Ta 2.22 1.10 -1.03; Ta 2.11 -0.78 1.49; Ta -2.34 1.14 0.77; Ta -0.16 2.64 -0.72; Ta -0.82 -0.94 2.52; N 1.21 0.04 -2.59; N -1.06 1.27 2.37; N 2.41 1.23 1.36; N -2.70 -1.00 1.45; Ta 0.89 1.32 2.99; N 0.94 -2.30 2.43; Ta 0.12 -3.44 0.76; N -2.17 -0.49 -2.75; Ta -0.37 -0.96 -3.43"}, "host_atoms_displaced_over_1_Å_at_the_start": {"N": 1}, "rise_in_the_cell's_pressure_on_insertion_GPa": 1.87, "estimated_change_at_a_relaxed_volume_eV": {"solution_energy": -0.08, "barrier": -0.06}, "at_the_top": {"neighbours": {"Ta": {"count": 8, "shortest_Å": 2.65, "mean_Å": 2.77}}, "charge_e": -0.97, "volume_Å³": 18.6, "moment_μB": 0.0, "atoms_near": "Ta 2.12 -0.79 1.39; Ta -2.33 1.18 0.64; Ta -1.94 -1.81 -0.42; Ta 1.29 -1.73 -1.61; Ta 2.20 1.02 -1.20; Ta -0.84 -0.95 2.45; Ta -0.17 2.63 -0.82; N -1.09 1.30 2.27; N -1.27 -1.46 -2.18; N 1.11 0.04 -2.74; N 2.40 1.22 1.22; Ta 0.87 1.33 2.82; N -2.76 -1.02 1.50; N 0.95 -2.30 2.34; Ta 0.14 -3.47 0.70"}, "moving_most_across_the_top": "N, 2.9 Å from the guest", "at_the_end": {"neighbours": {"Ta": {"count": 9, "shortest_Å": 2.75, "mean_Å": 2.87}}, "charge_e": -1.0, "volume_Å³": 20.5, "moment_μB": 0.0}, "jump_Å": 3.02, "neighbours_left_behind": 5, "other_atoms_that_moved_over_1_Å": ["N 3.1", "Ta 2.3", "N 2.1", "Ta 2.0"], "band": [[0.0, 0.0], [0.1, 2.0], [0.3, 0.89], [1.6, 1.67], [1.5, 0.0], [2.0, 0.85], [3.0, -0.35]], "other_bands'_tops_eV": ["3.07 (unfinished)", "3.07 (unfinished)", "3.28 (unfinished)", "4.98 (unfinished)"], "moved_with_spin": false, "rise_in_the_cell's_pressure_from_start_to_top_GPa": 0.64}, "notes_on_the_results": {"doubts": ["The motion across the top is chiefly that of other atoms, so the barrier of the hopping atom's own step may differ."]}}, {"cell": 2, "solution_energy_eV": {"r²SCAN": -2.49, "PBEsol": -2.45, "RPBE": -2.16}, "barrier_eV": {"r²SCAN": 3.35, "PBEsol": 3.16, "RPBE": 3.04}, "top_over_the_element_eV": {"r²SCAN": 0.86, "PBEsol": 0.71, "RPBE": 0.88}, "end_over_start_eV": {"r²SCAN": 3.19, "PBEsol": 3.07, "RPBE": 2.9}, "log10_of_the_hop's_rate_per_s": {"100 °C": {"r²SCAN": -32.3, "PBEsol": -29.8, "RPBE": -28.2, "spread": 4.1}, "400 °C": {"r²SCAN": -11.9, "PBEsol": -10.5, "RPBE": -9.6, "spread": 2.3}}, "in_r²SCAN": {"start's_distance_from_the_void_Å": 0.2, "at_the_start": {"neighbours": {"Ta": {"count": 10, "shortest_Å": 2.55, "mean_Å": 2.75}}, "charge_e": -1.35, "volume_Å³": 17.8, "moment_μB": 0.0, "atoms_near": "Ta 1.95 -0.21 -1.64; Ta -2.28 -0.80 0.90; Ta -0.96 1.94 1.50; Ta -0.35 -2.36 -1.19; Ta 2.10 1.03 1.31; Ta 0.66 2.55 -0.59; Ta -2.24 1.22 -1.00; Ta 1.58 -1.98 1.11; Ta 0.35 -0.35 3.03; Ta -0.37 0.88 -2.98"}, "host_atoms_displaced_over_1_Å_at_the_start": {}, "rise_in_the_cell's_pressure_on_insertion_GPa": 1.47, "estimated_change_at_a_relaxed_volume_eV": {"solution_energy": -0.05, "barrier": -0.1}, "at_the_top": {"neighbours": {"Ta": {"count": 8, "shortest_Å": 2.49, "mean_Å": 2.74}}, "charge_e": -1.24, "volume_Å³": 19.3, "moment_μB": 0.0, "atoms_near": "Ta 1.07 -1.16 1.93; Ta -1.27 2.07 -0.65; Ta 1.00 0.86 -2.22; Ta -1.91 -0.14 1.76; Ta 0.78 -2.26 -1.07; Ta 2.80 0.36 0.05; N -1.21 1.13 -2.64; Ta -1.44 -0.90 -2.63; Ta 1.55 1.52 2.32; Ta -3.26 -0.80 -0.58"}, "moving_most_across_the_top": "the guest", "at_the_end": {"neighbours": {"Ta": {"count": 9, "shortest_Å": 2.48, "mean_Å": 2.73}}, "charge_e": -1.34, "volume_Å³": 19.0, "moment_μB": 0.0}, "jump_Å": 2.93, "neighbours_left_behind": 6, "other_atoms_that_moved_over_1_Å": ["Ta 2.0", "Ta 1.7"], "band": [[0.0, 0.0], [0.1, 0.34], [0.2, 1.04], [0.3, 1.75], [0.6, 2.2], [1.0, 2.59], [1.6, 3.05], [1.9, 3.31], [2.4, 3.42], [2.7, 3.38], [2.9, 3.33]], "other_bands'_tops_eV": ["3.82 (unfinished)", "4.14 (unfinished)", "4.16 (unfinished)", "4.63 (unfinished)"], "moved_with_spin": false, "rise_in_the_cell's_pressure_from_start_to_top_GPa": 1.09}}, {"cell": 3, "solution_energy_eV": {"r²SCAN": -1.67, "PBEsol": -1.68, "RPBE": -1.36}, "barrier_eV": {"r²SCAN": 2.28, "PBEsol": 2.3, "RPBE": 2.07}, "top_over_the_element_eV": {"r²SCAN": 0.61, "PBEsol": 0.62, "RPBE": 0.7}, "end_over_start_eV": {"r²SCAN": 2.11, "PBEsol": 2.2, "RPBE": 1.87}, "log10_of_the_hop's_rate_per_s": {"100 °C": {"r²SCAN": -18.0, "PBEsol": -18.1, "RPBE": -15.0, "spread": 3.1}, "400 °C": {"r²SCAN": -4.0, "PBEsol": -4.0, "RPBE": -2.3, "spread": 1.7}}, "in_r²SCAN": {"start's_distance_from_the_void_Å": 0.1, "at_the_start": {"neighbours": {"Ta": {"count": 8, "shortest_Å": 2.58, "mean_Å": 2.64}}, "charge_e": -1.35, "volume_Å³": 18.0, "moment_μB": 0.0, "atoms_near": "Ta -0.43 0.08 -2.55; Ta 1.64 1.68 -1.08; Ta -1.58 -2.03 -0.42; Ta -2.18 0.45 1.38; Ta -0.25 2.28 1.30; Ta 1.42 -2.17 -0.52; Ta -0.35 -1.62 2.12; Ta 2.27 0.07 1.50; N 0.06 2.18 -2.53; Ta -1.46 2.91 -1.17; Ta -3.04 0.54 -1.74"}, "host_atoms_displaced_over_1_Å_at_the_start": {"N": 1}, "rise_in_the_cell's_pressure_on_insertion_GPa": 1.32, "estimated_change_at_a_relaxed_volume_eV": {"solution_energy": -0.04, "barrier": -0.11}, "at_the_top": {"neighbours": {"Ta": {"count": 9, "shortest_Å": 2.53, "mean_Å": 2.81}}, "charge_e": -1.19, "volume_Å³": 19.7, "moment_μB": 0.0, "atoms_near": "Ta -0.44 1.99 -1.51; Ta -1.38 -1.42 1.72; Ta 2.39 0.19 -1.10; Ta 0.62 -2.41 -1.03; Ta -2.53 0.92 0.23; Ta 1.57 -1.61 1.57; Ta 1.59 2.23 0.91; Ta -2.33 -1.77 -1.20; N 0.11 -3.09 1.03; Ta 0.21 0.00 -3.32"}, "moving_most_across_the_top": "Ta, 2.5 Å from the guest", "at_the_end": {"neighbours": {"Ta": {"count": 9, "shortest_Å": 2.62, "mean_Å": 2.79}}, "charge_e": -1.27, "volume_Å³": 19.8, "moment_μB": 0.0}, "jump_Å": 2.22, "neighbours_left_behind": 4, "other_atoms_that_moved_over_1_Å": ["Ta 2.0", "Ta 1.2", "N 1.1"], "band": [[0.0, 0.0], [0.1, 0.17], [0.2, 1.3], [0.6, 1.51], [1.5, 2.06], [2.1, 2.25], [2.2, 2.09]], "other_bands'_tops_eV": ["3.87", "3.52 (unfinished)", "3.62 (unfinished)", "4.08 (unfinished)", "4.42 (unfinished)"], "moved_with_spin": false, "rise_in_the_cell's_pressure_from_start_to_top_GPa": 1.3}}, {"cell": 3, "solution_energy_eV": {"r²SCAN": 0.44, "PBEsol": 0.29, "RPBE": 0.51}, "barrier_eV": {"r²SCAN": 0.67, "PBEsol": 0.52, "RPBE": 0.53}, "top_over_the_element_eV": {"r²SCAN": 1.11, "PBEsol": 0.81, "RPBE": 1.03}, "end_over_start_eV": {"r²SCAN": 0.11, "PBEsol": 0.06, "RPBE": 0.11}, "log10_of_the_hop's_rate_per_s": {"100 °C": {"r²SCAN": 3.8, "PBEsol": 5.9, "RPBE": 5.8, "spread": 2.1}, "400 °C": {"r²SCAN": 8.1, "PBEsol": 9.3, "RPBE": 9.2, "spread": 1.2}}, "in_r²SCAN": {"start's_distance_from_the_void_Å": 0.4, "at_the_start": {"neighbours": {"Ta": {"count": 9, "shortest_Å": 2.41, "mean_Å": 2.74}}, "charge_e": -1.14, "volume_Å³": 17.2, "moment_μB": 0.0, "atoms_near": "Ta 0.07 0.98 -2.20; Ta 1.50 -0.50 1.88; Ta -1.18 2.28 0.12; Ta -0.91 -2.33 0.61; Ta 2.15 -1.10 -1.43; Ta -2.58 -0.31 -1.14; Ta 2.32 1.62 0.20; N -2.48 -0.91 1.05; Ta -0.99 0.03 2.68; N 0.71 -2.71 -0.81; N 0.79 3.14 0.55; Ta -0.59 -2.25 -2.33"}, "host_atoms_displaced_over_1_Å_at_the_start": {}, "rise_in_the_cell's_pressure_on_insertion_GPa": 2.02, "estimated_change_at_a_relaxed_volume_eV": {"solution_energy": -0.09, "barrier": -0.01}, "at_the_top": {"neighbours": {"Ta": {"count": 8, "shortest_Å": 2.48, "mean_Å": 2.69}}, "charge_e": -1.16, "volume_Å³": 18.1, "moment_μB": 0.0, "atoms_near": "Ta -0.15 0.33 -2.45; Ta 1.45 -0.51 1.95; Ta -1.24 2.25 0.23; Ta -0.90 -2.33 0.86; Ta 1.98 -1.31 -1.47; Ta 2.27 1.59 0.33; Ta -2.67 -0.33 -0.92; N -2.50 -0.93 1.23; Ta -1.02 0.02 2.77; N 0.61 -2.84 -0.62; N 0.76 3.07 0.64; Ta -0.91 -2.68 -1.97"}, "moving_most_across_the_top": "Ta, 2.5 Å from the guest", "at_the_end": {"neighbours": {"Ta": {"count": 8, "shortest_Å": 2.52, "mean_Å": 2.71}}, "charge_e": -1.3, "volume_Å³": 19.6, "moment_μB": 0.0}, "jump_Å": 2.18, "neighbours_left_behind": 5, "other_atoms_that_moved_over_1_Å": ["Ta 1.8"], "band": [[0.0, 0.0], [0.1, 0.23], [0.1, 0.61], [0.3, 0.32], [0.6, 0.18], [0.9, 0.15], [1.4, 0.24], [1.9, 0.18], [2.2, 0.09]], "other_bands'_tops_eV": ["0.61", "0.61", "0.65"], "moved_with_spin": false, "rise_in_the_cell's_pressure_from_start_to_top_GPa": 0.11}}], "run_times": ["a search for paths on the learned potential PET-MAD-S 1.6 (101 atoms): 3,551 s on 16 vCPUs (Intel Xeon).", "r²SCAN relaxations and elastic bands in our DFT code, for a guest in a void, 12 runs (101 atoms): 36 to 145 s each on one H100.", "searches for saddles and their ends with a learned potential, and not DFT, 6 runs (101 atoms): 60 to 157 s each on one shared H100.", "searches for lower electronic states, and single points in r²SCAN, PBEsol and RPBE, in our DFT code, 7 runs (100 to 101 atoms): 65 to 161 s each on one H100.", "r²SCAN relaxation of an element's crystal in our DFT code (2 atoms): 7 s on 8 vCPUs (AMD EPYC).", "PBEsol relaxation of an element's crystal in our DFT code (2 atoms): 6 s on 8 vCPUs (AMD EPYC).", "RPBE relaxation of an element's crystal in our DFT code (2 atoms): 7 s on 8 vCPUs (AMD EPYC).", "searches for lower electronic states, and single points in r²SCAN, PBEsol and RPBE, in our DFT code, 2 runs (100 atoms): 51 to 53 s each on one H200."]}